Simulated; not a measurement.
{"formula": "MgFeAs", "space_group": "P4/nmm", "property": "electric field gradients and quadrupole couplings", "method": {"name": "r²SCAN", "program": "dft", "known_error": "In our tests on 74 crystals, none a known magnet or with a U, 83 quadrupole couplings lay typically 10% from the measured ones, but small ones can be far off, and in four salts with nearly degenerate d orbitals Fe's Mössbauer splittings were mostly 1.6 to 3 times too large."}, "notes": ["The gradients are for atoms at rest. Vzz is the tensor's principal value of largest size. A coupling is the size of eQVzz/h, for the isotope's tabulated quadrupole moment Q (Stone, IAEA, INDC(NDS)-0833, 2021).", "The gradients are those of the magnetic state, whose order, uneven filling of the orbitals or slight distortion can give a site a gradient or an asymmetry that the structure's symmetry forbids. Where it makes a site's atoms differ, the largest is given. An NQR line leaves out the hyperfine field of that order, which would split it.", "The remaining notes are on the crystal's structure and ground state.", "r²SCAN puts the magnetic metals Cr, Fe and Co too low in energy beside many of their compounds, so one that has been made can seem unstable, most of all where that element is among its competing phases.", "In square sheets of Fe in tetrahedra, r²SCAN gives moments that are too large, and often a gap. Real crystals with such sheets are mostly metals, with smaller moments or, as in FeSe and LiFeAs, no magnetic order.", "r²SCAN can give a metal moments that are too large, or that the real one lacks, and can choose the wrong order."], "caution": "Some of these results are doubtful; see the notes after them.", "structure": {"origin_choice": 2, "cell": {"a": 3.847, "c": 6.565}, "sites": [["Mg", "2c", 0.25, 0.25, 0.331], ["Fe", "2a", 0.75, 0.25, 0], ["As", "2c", 0.25, 0.25, 0.7417]], "relaxed_in": "r²SCAN", "starting_structure": "a calculated one from the Alexandria database"}, "values": {"sites": {"Mg": {"Vzz_1e21_V_per_m2": -0.78, "asymmetry": 0.0, "isotope": "25Mg", "quadrupole_coupling_size_MHz": 3.73, "highest_NQR_line_MHz": 1.12}, "Fe": {"Vzz_1e21_V_per_m2": -0.78, "asymmetry": 0.0}, "As": {"Vzz_1e21_V_per_m2": 1.67, "asymmetry": 0.0, "Vzz_axis": "along c (towards a neighbouring Mg)", "isotope": "75As", "quadrupole_coupling_size_MHz": 12.6, "highest_NQR_line_MHz": 6.29}}}, "ground_state": {"method": "r²SCAN", "program": "dft", "energy_above_hull_meV_per_atom": 54, "magnetic_order": "antiferromagnetic"}, "notes_on_the_results": {"notes": ["By Löwdin's projections, As's p orbital along the axis of Vzz holds 1.55 electrons, and the two across it 1.56 each on average. These counts move charge from anions to cations, so they compare only between sites with like neighbours, and to about 0.03 electron. In our tests an imbalance of under 0.2 electron followed the gradient poorly.", "At Mg and Fe, a coarser mesh of k-points may change the gradient by up to a quarter, or by 0.04 × 10²¹ V/m² where it is small."]}, "run_times": {"this_property": ["r²SCAN single point with electric field gradients, 2 runs (12 atoms, spin-polarised): 20 s (486 k-points) and 28 s (972 k-points) on 16 vCPUs (Intel Xeon).", "r²SCAN single point (12 atoms, 484 k-points, spin-polarised): 16 s on 16 vCPUs (Intel Xeon).", "Together these used 17 vCPU-minutes."]}}